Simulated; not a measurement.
{"formula": "Tl2TeO3", "space_group": "P2_1/c", "property": "point defect", "of": {"defect": "Te vacancy"}, "method": {"name": "r²SCAN+rVV10 supercell at one k-point, searched from several starting structures in PBEsol, corrected for its size, and set against HSE06's band edges", "program": "VASP 6.6.1, with our DFT code for the band edges and the permittivity, and pydefect 0.10.1 for the correction"}, "notes": ["Charges from +2 to −4 were calculated, in a supercell of 48 atoms whose images lie 9.6 Å apart. There, at one mean-value k-point, away from Γ, VASP relaxed 48 defect structures with PBEsol, and then, with r²SCAN+rVV10, the best at each charge that the defect held. A relaxation stops, often at its first step in the second functional, once it is predicted to gain under 4 meV more in the first or 8 meV in the second, and that gain is counted. One that runs out of steps may have up to 50 meV left. The size correction (after Kumagai and Oba) uses a static permittivity of 17 to 20 by axis.", "Only the nearest neighbours are listed, so longer bonds may be left out.", "The remaining notes are on the crystal's structure and ground state.", "The gap in r²SCAN+rVV10 is typically 20 to 30% too narrow, by our tests."], "caution": "Some of these results are doubtful; see the notes after them.", "values": {"stable_charges": null, "transition_levels": null, "formation_energy_with_fermi_level_at_valence_band_top_eV": null, "formation_energy_with_fermi_level_in_mid_gap_eV": null}, "structure": {"cell": {"a": 8.877, "b": 4.824, "c": 11.693, "beta": 109.48}, "sites": [["Tl", "4e", 0.0044, 0.2348, 0.3854], ["Tl", "4e", 0.3079, 0.2305, 0.1884], ["Te", "4e", 0.3339, 0.7494, 0.4291], ["O", "4e", 0.1142, 0.7006, 0.3424], ["O", "4e", 0.3312, 0.1384, 0.4265], ["O", "4e", 0.4078, 0.6956, 0.2976]], "relaxed_in": "r²SCAN+rVV10", "starting_structure": "a calculated one from the Materials Cloud three-dimensional crystals database, as copied in the data set Massive Atomic Diversity"}, "ground_state": {"method": "r²SCAN+rVV10", "program": "our DFT code", "energy_above_hull_meV_per_atom": 0, "magnetic_order": "none"}, "notes_on_the_results": {"notes": ["The band edges are HSE06's, by our DFT code, 3.1 eV apart. Aligned by the mean electrostatic potential, HSE06's valence-band top lies 0.28 eV below r²SCAN+rVV10's, and its conduction-band bottom 0.22 eV above r²SCAN+rVV10's, whose gap is 2.60 eV with the supercell's settings. These values leave out spin–orbit coupling, which narrows the ground state's gap by 0.10 eV. Unless it is said below, a deep level stays put while those edges move, so its depth changes by that edge's shift.", "The defect's levels aren't settled, since at a charge of +1 and 0 the whole cell rearranged. Started from the same rearrangement, the perfect supercell gains nothing that matters in PBEsol, so the rearrangement is the defect's own, and reaches too far for this cell.", "The study goes on without counting those runs of the defect, so none of the numbers below is settled. That leaves no calculated state at a charge of 0, though one there may be stable. It may lie far lower, so any formation energy below may be far too high, and any charge beyond those that were calculated is a guess. As the Fermi level rises through the gap, the defect's charge goes from +1 to −1, then −3, then −4. (+1/−1) isn't settled: at a charge of 0, a state that holds its hole may be missing. Whatever that state's energy, the charges +1 and −1 cross 1.15 eV above the valence-band top and 1.95 eV below the conduction-band bottom, so the acceptor level is at least that deep. The charge of +1 may not be stable at all, since the state at a charge of 0 may lie lower. (−1/−3) isn't settled: it comes out 1.32 eV above the valence-band top and 1.77 eV below the conduction-band bottom, but would move towards the trapped hole's level by as much as that one is too deep, divided by its change of charge. The crossing (−1/−4) doesn't depend on that, and lies 1.58 eV above the valence-band top. (−3/−4) lies 2.11 eV above the valence-band top and 0.98 eV below the conduction-band bottom: its hole traps itself on and around one Tl (one with 2 O neighbours). That comes from the closed shell's own orbital, counted from the band edge, which avoids the self-interaction that spreads such a carrier. This level moves with that edge, so HSE06's shift is no part of its depth. In our tests a carrier that spreads this far over its neighbours came out 0.2 to 0.3 eV too deep in a cell of the usual size.", "At a charge of −4, one O atom nearby moves 1.9 Å away from the site, and then has 1 Te at 2.15 Å and 2 Tl at 2.35 to 2.46 Å, while one other O atom moves 1.0 Å. At a charge of −1, with one unpaired electron and 92% of the atoms' spin on two O, its 3 nearest O (at first 1.88 Å away) move by up to 0.8 Å outwards and 0.4 Å inwards, and two O have formed a bond of 1.36 Å. At a charge of +1, with one unpaired electron and 91% of the atoms' spin on three O, one O atom nearby moves 1.8 Å, into the empty site, and then has 2 O at 1.37 Å. At a charge of −3 the defect has the trapped hole. 32% of its orbital is on one Tl, with 46% in all on three O nearby. The Tl's 2 bonds to O, of 2.44 to 2.57 Å, shorten by between 0.19 and 0.27 Å. The angle between those two bonds opens from 85° to 100°. A bond breaks between one O and one Te, which part from 2.15 to 3.44 Å.", "Formation energy, not settled: 3.53 eV with the Fermi level in mid-gap (3.23 eV at the valence-band top and −2.10 eV at the conduction-band bottom), under the conditions of growth that favour the defect most, with a chemical potential, counted from the element at 0 K, of −1.14 eV for Te, in equilibrium with solid Tl₆TeO₆ (structure by analogy) and solid Tl₂TeO₄ from our own calculations. Under the conditions that favour it least, it costs 0.99 eV more. Where the energy is below zero, the defect would form until it had moved the Fermi level.", "At a charge of −2 the defect can capture a hole from the valence-band top, which frees 1.59 eV. Its luminescence isn't settled, since its levels aren't, so these numbers are only for information. The atoms then move, by 12.4 amu^½ Å in mass-weighted distance, and give 0.75 eV to phonons, so the emission peaks at 0.84 eV. Of that relaxation, 0.19 eV is the correction for the cell's size, mostly for the ions' polarisation beyond it. The motion and its forces are only those within the cell. By the forces that set off that motion, the phonons' mean energy is 27 meV, and so the Huang–Rhys factor is 27. That makes the band 0.34 eV wide at half its height in the cold, and 0.48 eV at 300 K. The two states' parabolas cross 0.24 eV up, which is the classical barrier to capture without light. Any error in HSE06's gap passes into these energies. This capture is at the level (−1/−2), 1.59 eV above the valence-band top and 1.51 eV below the conduction-band bottom. That isn't among the levels above, since the state at a charge of −2 misses being stable by 0.27 eV where it comes nearest. In that state, one O atom nearby moves 1.0 Å, and then has 1 O at 1.47 Å, while 2 other O atoms move 0.7 to 0.8 Å.", "At a charge of +2, +1 and 0 at least one starting structure didn't settle, or rearranged the whole cell, and is left out. At a charge of −2 or above, the vacancy's holes can bond the anions around it in many ways. So further starting structures brought those anions together, or moved one towards the empty site. The most promising new structures, if any, were also relaxed in r²SCAN+rVV10, and count where it finds them clearly lower. A still lower one isn't ruled out.", "These further numbers aren't settled. States at a charge of +1 and 0 aren't counted, since the whole cell rearranged. If they are counted, then by r²SCAN+rVV10's own states, at +2, +1, 0, −1, −2, −3 and −4, without the trapped one, the metastable (0/−1) lies 0.84 eV above the valence-band top, (+1/−3) lies 1.43 eV above the valence-band top and the uncounted state at a charge of 0 misses being stable by 0.60 eV."], "on_the_method": {"known_error": "This sort of defect wasn't checked systematically, but donors' levels deeper than 0.1 eV were 0.4 eV from measured ones on average, and anion vacancies' 0.6 eV; formation energies were 0.5 eV off for Schottky and Frenkel pairs, nearly all in halides, and a like calculation of neutral oxygen vacancies was 0.8 eV off."}}, "run_times": {"this_property": ["Our DFT code, r²SCAN single point (24 atoms, 18 k-points): 15 s on 4 vCPUs (AMD EPYC).", "Our DFT code, r²SCAN single point (24 atoms, 96 k-points): 14 s on 16 vCPUs (AMD EPYC).", "Our DFT code, r²SCAN single point with band energies, 4 runs (24 atoms, 18 k-points): from 8 s (bands at 15 k-points) to 21 s (bands at 74 k-points) on 16 vCPUs (AMD EPYC), summing to 54 s.", "Our DFT code, HSE06 single point with band energies (24 atoms, 18 k-points, bands at 2 k-points): 3.0 min on 16 vCPUs (AMD EPYC).", "Our DFT code, r²SCAN single point with band energies (24 atoms, 50 k-points, bands at 4 k-points): 27 s on 4 vCPUs (Intel Xeon Platinum 8175M).", "Our DFT code, r²SCAN DFPT Γ-point phonons, permittivity and Born charges with their ground state (24 atoms, 36 k-points, further k-points of its own for the field's response): 2.1 min on 16 vCPUs (Intel Xeon 6975P-C).", "pydefect, finite-size charge corrections, 52 runs: 2 to 5 s each on 4 vCPUs, summing to 2.2 min.", "Its runs, timed or not, include those on the perfect crystal, and any on an element, but not those behind its hull of competing phases."]}}